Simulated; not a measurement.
{"formula": "BiScS3", "space_group": "P2_1/m", "property": "Seebeck coefficient against doping and temperature", "of": {"carriers": "holes"}, "method": {"name": "Boltzmann equation at a constant relaxation time, on r²SCAN's bands with spin–orbit coupling and without rVV10", "program": "The DFT code and BoltzTraP2 26.3.1", "known_error": "In our only tests with gaps over 1 eV in r²SCAN, on three oxides and TiCoSb, whose gaps reach 2.2 eV, it fell short of all 14 measured coefficients, typically by a third. Our checks add no k-points between the lines that a note describes, so a value can occasionally be off by several times what they show, above all where many bands cross near an edge, as in a supercell."}, "notes": ["Each mass is that of one parabolic band with as many holes and the same conductivity or Seebeck coefficient. Those are of the holes alone, and count the undoped crystal's own among them.", "The values without an axis are for grains of all orientations side by side. In so low a symmetry the axes are the conductivity's principal ones, which are found anew at each doping and temperature.", "While one sign of carrier conducts, the coefficient depends on how the relaxation time changes with energy, and not on its length. The second set of values has scattering in proportion to the density of states, which in doped crystals missed measurements by more, nearly always falling short, and sometimes had the wrong sign.", "The highest power factor is sought among the dopings of 10¹⁷ to 10²¹ per cm³ that give the coefficient the carriers' own sign, and leave the Fermi level within 0.5 eV of the gap.", "Doping only moves the Fermi level in the static crystal's bands, which is crude at 10²¹ per cm³. Phonon drag and polarons are left out, and whether the crystal can be so doped or so heated isn't calculated.", "The remaining notes are on the crystal's structure and ground state.", "Without spin–orbit coupling, the gap in r²SCAN+rVV10 of a compound of Pb, Bi or Po can be far wider than the real one, as it is in PbTe and Bi₂Te₃.", "With spin–orbit coupling a gap in r²SCAN+rVV10 is usually too narrow, so it needn't be nearer the real one than the gap without."], "caution": "Some of these results are doubtful; see the notes after them.", "values": {"net_doping_per_cm3": [1e+18, 1e+19, 1e+20, 1e+21], "seebeck_coefficient_microvolt_per_K": {"300 K": [516, 320, 143, 24], "600 K": [600, 403, 210, 52], "900 K": [569, 448, 254, 86]}, "seebeck_coefficient_with_scattering_by_density_of_states_microvolt_per_K": {"300 K": [456, 262, 104, -12], "600 K": [552, 355, 167, 0], "900 K": [530, 399, 205, 24]}, "seebeck_coefficient_by_axis_microvolt_per_K": {"best conducting": {"300 K": [516, 321, 142, 1], "600 K": [591, 393, 197, 13], "900 K": [549, 426, 229, 124]}, "second": {"300 K": [530, 335, 159, 46], "600 K": [628, 430, 239, 88], "900 K": [564, 485, 292, 38]}, "third": {"300 K": [499, 303, 126, 33], "600 K": [591, 394, 205, 60], "900 K": [639, 450, 257, 98]}}, "conductivity_over_relaxation_time_1e18_per_ohm_m_s": {"300 K": [0.042, 0.42, 3.9, 25], "600 K": [0.036, 0.36, 3.4, 22], "900 K": [0.034, 0.3, 2.9, 20]}, "conductivity_over_relaxation_time_by_axis_1e18_per_ohm_m_s": {"best conducting": {"300 K": [0.072, 0.72, 6.8, 32], "600 K": [0.06, 0.6, 5.7, 28], "900 K": [0.052, 0.47, 4.4, 26]}, "second": {"300 K": [0.028, 0.28, 2.8, 29], "600 K": [0.028, 0.28, 2.9, 28], "900 K": [0.032, 0.28, 2.8, 23]}, "third": {"300 K": [0.025, 0.25, 2.1, 13], "600 K": [0.019, 0.19, 1.8, 12], "900 K": [0.017, 0.16, 1.5, 11]}}, "undoped_seebeck_coefficient_microvolt_per_K": {"600 K": 37, "900 K": 9}, "undoped_seebeck_coefficient_with_scattering_by_density_of_states_microvolt_per_K": {"600 K": 146, "900 K": 36}, "undoped_seebeck_coefficient_by_axis_microvolt_per_K": {"best conducting": {"600 K": 68, "900 K": 4}, "second": {"600 K": -259, "900 K": -149}, "third": {"600 K": 964, "900 K": 702}}, "undoped_conductivity_over_relaxation_time_1e18_per_ohm_m_s": {"600 K": 0.00029, "900 K": 0.014}, "undoped_conductivity_over_relaxation_time_by_axis_1e18_per_ohm_m_s": {"best conducting": {"600 K": 0.00047, "900 K": 0.022}, "second": {"600 K": 0.00032, "900 K": 0.017}, "third": {"600 K": 8.6e-05, "900 K": 0.004}}, "undoped_carriers_of_each_sign_per_cm3": {"600 K": 4200000000000000.0, "900 K": 2.4e+17}, "fermi_level_below_the_valence_band_top_eV": {"300 K": [-0.09, -0.03, 0.05, 0.26], "600 K": [-0.24, -0.12, 0.02, 0.25], "900 K": [-0.41, -0.23, -0.04, 0.22]}, "conductivity_mass_in_electron_masses": {"300 K": [0.67, 0.68, 0.72, 1.1], "600 K": [0.78, 0.79, 0.82, 1.3], "900 K": [0.93, 0.93, 0.97, 1.4]}, "seebeck_mass_in_electron_masses": {"300 K": [1.2, 1.2, 1.2, 0.81], "600 K": [1.1, 1.1, 1.1, 0.88], "900 K": [1.1, 1.1, 1.1, 1.0]}, "highest_power_factor_over_relaxation_time_1e10_W_per_m_K2_s": {"300 K": 8.0, "600 K": 16, "900 K": 22}, "doping_at_that_power_factor_per_cm3": {"300 K": 9e+19, "600 K": 2e+20, "900 K": 3e+20}, "seebeck_coefficient_at_that_power_factor_microvolt_per_K": {"300 K": 148, "600 K": 167, "900 K": 174}, "gap_of_these_bands_eV": 1.06}, "structure": {"cell": {"a": 6.365, "b": 3.831, "c": 10.6, "beta": 103.85}, "sites": [["Bi", "2e", 0.1316, 0.25, 0.1599], ["Sc", "2e", 0.2622, 0.25, 0.5174], ["S", "2e", 0.5184, 0.25, 0.3557], ["S", "2e", 0.7262, 0.25, 0.9698], ["S", "2e", 0.9536, 0.25, 0.6301]], "relaxed_in": "r²SCAN+rVV10", "starting_structure": "a calculated one from the Alexandria database"}, "ground_state": {"method": "r²SCAN+rVV10", "program": "dft", "energy_above_hull_meV_per_atom": 50, "magnetic_order": "none"}, "notes_on_the_results": {"notes": ["The undoped crystal's own electrons and holes change the coefficient by 10 μV/K or more up to 10¹⁸ per cm³ at 900 K, and the second set's often at heavier doping and lower temperature too. Those values hang on the gap, and on giving electrons and holes the same relaxation time. r²SCAN usually makes a gap too narrow. HSE06 gives these bands a gap of 1.39 eV.", "The bands have a gap of 1.06 eV, against a gap of 1.36 eV without spin–orbit coupling.", "Within 0.3 eV of their top, the valence bands have maxima at a point near k = (0.2, 0, 0.33) (2 valleys). Here k is in the reciprocal axes of the conventional cell. Valleys with a barrier of under 15 meV between them count as one. Where two bands cross, the interpolation can make the crossing look like a valley.", "The sums count the calculated bands' states within 1.2 eV of the band edges, with BoltzTraP2's limit on the Fermi function's argument (fd._FD_XMAX) set to 60. For the second set, our script finds the mean squared velocity at each energy in bins of 0.005 meV, on up to eight randomly shifted k-meshes.", "BoltzTraP2 interpolated the bands from 781 k-points that symmetry leaves distinct, and misses further points near the edges by about 1 meV. The crystal's lattice planes lie up to 10.3 Å apart, so each k-point near a band edge was put on a line of 12 across the zone, at right angles to those planes. As a check, the sums were repeated with lines of half as many, and with a Fourier series that is smoother from one line to the next, each time with other random shifts. That changes the given tables of Seebeck coefficients and conductivities by 1% or less, with a coefficient's size taken as at least 86 μV/K and at most 500.", "The undoped values hang on the gap, and the coefficient above all on the assumption that electrons and holes have the same relaxation time. At 600 K they hold only for a perfect crystal, since a real one's defects can outnumber so few carriers. At 300 K so few carriers cross the gap that they aren't given."]}, "run_times": {"this_property": ["r²SCAN single point, 2 runs (10 atoms): 9 s (36 k-points) and 20 s (150 k-points) on 4 vCPUs (AMD EPYC).", "r²SCAN single point with band energies (10 atoms, 36 k-points, bands at 101 k-points): 8 s on 16 vCPUs (AMD EPYC).", "r²SCAN single point with band energies, 2 runs (10 atoms, 36 k-points): 10 s (bands at 24 k-points) and 13 s (bands at 10 k-points) on 4 vCPUs (AMD EPYC).", "r²SCAN+SOC single point with band energies, 5 runs (10 atoms, 36 k-points): from 19 s (bands at 48 k-points) to 71 s (bands at 192 k-points) on 16 vCPUs, summing to 3.9 min.", "BoltzTraP2, band interpolation and Boltzmann transport, 3 runs (10 atoms, 8 bands): from 12 s (781 irreducible k-points) to 15 s (676 irreducible k-points) on 4 vCPUs (AMD EPYC), summing to 41 s.", "BoltzTraP2, band interpolation and search for valleys (10 atoms, 8 bands, 404 irreducible k-points): 4 s on 4 vCPUs (AMD EPYC).", "Together these used 71 vCPU-minutes."]}}